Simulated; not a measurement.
{"material": "amorphous Al₅₇B₃₅Si₈ oxide", "nominal_atomic_percent": {"Al": 22.44, "B": 13.78, "O": 60.63, "Si": 3.15}, "how_its_cells_were_made": "The learned potential PET-MAD-S 1.6 cooled 6 melts of about 100 atoms (starting temperature 3400 to 3900 K) at 92 to 110 K/ps, with its pressure corrected to DFT's, to 45% of their starting temperature, and then to 300 K in a few ps. VASP, in r²SCAN+rVV10 without spin, then relaxed each glass's atoms and volume at 0 K. Springs kept the hot anions from pairing. So fast a quench leaves more disorder than a real glass has, and the composition may really crystallise or unmix.", "cell": "Number 1 of 6. One cell's values scatter about the glass's.", "atoms_in_the_cell": {"Al": 22, "B": 14, "O": 60, "Si": 3}, "structure": {"method": "A learned potential's quench, last relaxed in r²SCAN+rVV10 by our DFT code.", "cubic_cell_side_angstrom": 10.362, "positions_angstrom": {"Al": [[0.76, 7.67, 7.31], [7.12, 0.14, 9.9], [7.59, 3.92, 7.64], [5.37, 3.15, 3.66], [1.74, 5.32, 9.55], [9.52, 4.13, 10.04], [6.27, 2.71, 9.8], [6.17, 1.02, 5.12], [8.63, 7.01, 2.99], [2.25, 2.7, 3.8], [3.8, 0.36, 10.22], [6.07, 7.24, 9.68], [1.89, 2.5, 8.69], [4.89, 2.38, 6.98], [2.34, 5.64, 1.83], [3.28, 2.85, 1.16], [2.33, 5.54, 5.13], [8.36, 2.15, 1.82], [4.63, 6.09, 3.12], [7.66, 8.53, 4.98], [2.75, 8.49, 5.8], [5.78, 9.35, 6.87]], "B": [[2.05, 10.3, 7.84], [2.79, 7.98, 10.29], [0.49, 3.69, 2.01], [10.18, 6.88, 9.81], [9.18, 8.71, 0.76], [2.02, 10.33, 4.0], [3.93, 8.65, 8.29], [5.02, 0.66, 2.35], [8.68, 2.32, 5.65], [3.29, 4.43, 7.26], [0.1, 3.93, 5.15], [7.14, 4.63, 2.84], [8.71, 5.71, 5.69], [4.9, 5.0, 0.39]], "O": [[6.0, 3.17, 8.07], [9.67, 3.31, 1.29], [6.28, 9.64, 5.09], [5.49, 1.35, 3.42], [4.0, 1.14, 1.58], [0.64, 6.59, 8.7], [0.92, 10.23, 3.18], [5.36, 5.64, 9.68], [2.71, 9.21, 4.3], [1.32, 1.04, 7.94], [9.5, 8.16, 7.25], [7.32, 8.16, 3.21], [9.77, 2.82, 4.84], [1.75, 7.0, 5.96], [2.85, 5.17, 8.25], [4.15, 8.49, 6.82], [3.66, 4.91, 6.04], [9.2, 9.31, 4.59], [1.48, 3.94, 4.9], [1.63, 9.23, 7.03], [7.56, 9.84, 8.3], [7.16, 3.25, 2.68], [7.56, 1.75, 0.3], [5.32, 0.72, 6.78], [9.97, 8.18, 10.14], [3.28, 10.09, 8.47], [8.14, 9.48, 0.55], [4.31, 5.64, 1.47], [0.73, 4.96, 2.39], [7.06, 8.05, 6.64], [9.85, 5.79, 0.16], [2.91, 5.96, 3.54], [3.26, 3.0, 7.47], [9.59, 8.41, 2.14], [2.13, 6.87, 0.51], [3.02, 7.77, 8.93], [9.99, 5.11, 5.61], [7.94, 3.95, 9.38], [3.18, 9.12, 0.52], [5.67, 9.92, 1.93], [7.82, 1.53, 5.04], [2.42, 1.17, 4.51], [8.94, 0.73, 2.54], [5.93, 4.94, 3.53], [5.49, 0.93, 9.73], [0.68, 3.76, 9.11], [5.03, 3.58, 0.48], [5.27, 8.63, 8.78], [2.81, 1.89, 10.05], [1.37, 2.66, 2.27], [6.17, 7.59, 0.99], [8.63, 2.74, 6.93], [2.43, 4.36, 0.57], [7.67, 7.23, 9.02], [7.78, 5.3, 6.55], [3.72, 3.34, 2.99], [8.05, 5.49, 2.41], [4.87, 7.75, 3.32], [8.56, 6.75, 4.78], [5.44, 2.78, 5.37]], "Si": [[8.06, 8.31, 7.91], [9.72, 9.89, 3.21], [5.96, 8.38, 2.34]]}}, "density": {"method": "The volume that VASP's r²SCAN+rVV10 gave after the learned potential's quench.", "known_error": "It was 4% from the measured density (root mean square) in 45 oxide glasses and dense films.", "g_per_cm3": 2.67}, "thermal_conductivity": {"method": "Calculated by the harmonic theory of Allen and Feldman, in r²SCAN+rVV10 without spin, by our plane-wave PAW DFT code. That relaxed the cell's atoms again at its volume, to 0.003 eV/Å, and found its force constants by perturbation theory, at 500 eV and Γ. They were interpolated to 4×4×4 wavevectors, with the long-ranged forces of the Born charges. A mode's diffusivity sums its couplings to the others by the heat flux, and we gave that sum's delta function a Gaussian's standard deviation of 1.7 meV, which is four spacings of the lower half of the modes. The modes have Bose–Einstein statistics, and the structure is frozen at every temperature. Anharmonicity, the long free paths of sound waves, any electrons' heat and a film's interfaces are left out.", "known_error": "It usually reads low, and it failed its check on films. For about 55 bulk oxide glasses at room temperature, it gave a median 0.8 of the measured value, and 0.65 to 1.1 for eight in ten. About a quarter of those were measured as diffusivities, which we multiplied by our own heat capacities. For 19 oxide and nitride films the median was 0.8 too, but that range was 0.5 to 1.6, and it predicted the changes between one laboratory's films no better than assuming none. In–Zn and In–Ga–Zn oxides read 0.45 to 0.75, and no oxide of Hf or Zr could be checked. Other temperatures are nearly unchecked, and the cold values can be much lower still, as Si₃N₄'s was at 100 K.", "cautions": ["Some of these results are doubtful; see the notes after them."], "at_300_k_w_per_m_k": 0.997, "along_x_y_and_z_at_300_k_w_per_m_k": [0.951, 1.1, 0.936], "by_temperature_w_per_m_k": {"100 K": 0.446, "150 K": 0.649, "200 K": 0.801, "250 K": 0.913, "300 K": 0.997, "400 K": 1.11, "500 K": 1.18, "600 K": 1.22}, "notes_on_the_results": {"cautions": ["In this cell, some interpolated modes away from Γ are imaginary, and are left out."]}}, "dielectric_response": {"method": "Perturbation theory in r²SCAN+rVV10 by our DFT code, on a shifted 2×2×2 mesh, with the ions' part from the harmonic modes at Γ. One soft mode can dominate that part in a cell.", "known_error": "These weren't themselves checked against measurements. In 356 oxide cells both constants were a median 2% above those of a method in VASP, whose static constant erred by about 25% against measured oxides. That one was 1.6 to 1.8 times too high for five of nine films with much La or Zr, and only 0.4 to 0.6 of the four highest measured constants, those of Nb₂O₅, SrTa₂O₆, LaLuO₃ and a bismuth borate.", "electronic_dielectric_constant": 2.55, "static_dielectric_constant": 6.87, "mean_born_charges_e": {"Al": 2.79, "B": 2.16, "O": -1.68, "Si": 3.16}}, "run_times": ["r²SCAN+rVV10 relaxation, perturbation theory with a field and Allen–Feldman sums in our DFT code (99 atoms): 317 s on 16 vCPUs (AMD EPYC)."]}